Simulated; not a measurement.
{"material": "Ta2NiS5", "space_group": "Cmcm (63)", "method": "Plane-wave PAW DFT in our DFT code, on a perfect, fully ordered crystal, which may really be disordered, or stable only at another pressure or temperature. The main method, r²SCAN, relaxed it at 0 K within its space group, and searched its primitive cell for a lower electronic or magnetic state. Its Fermi surface is in r²SCAN, PBEsol, LAK (the meta-GGA of Lebeda, Aschebrock and Kümmel), HSE06 and r²SCAN with spin–orbit coupling, all from that structure and any moments, with no further search. Spin–orbit coupling is left out unless it's named. The interpolated bands were cut into sheets at a row of energies, for a thermal mean at 295 K, and Chambers's formula was summed over the electrons' semiclassical orbits on them, without magnetic breakdown. Except in any section on phonons, the scattering isn't calculated. Every state is assumed to have either the same mean free path λ or the same relaxation time, whose size then cancels from the weak-field Hall coefficient. The Hall tensors for assumed scattering in r²SCAN and PBEsol, at 295 and 0 K, and any bands' parts of them, come instead from further runs, in which our own code summed the weak-field limit of Chambers's formula over the sheets' triangles, with no orbits. Those sheets were cut at the usual accuracy.", "definitions": "The Hall tensor R is that of E = (R B) × J, and is negative for electrons. Its mean is a third of its trace. The Hall density is 1/|eR|, from that mean, and counts the carriers only for a single round pocket. ρλ is the resistivity times an equal path, and its mean is that of the mean conductivity. The Hall mobility is the size of the mean R over the mean resistivity, so in an anisotropic metal it mixes directions. It's left out where the anisotropy is extreme, or puts it above the mobility for every choice of axes. The ballistic conductance is per area of the named plane. x lies along a, y in the plane of a and b, and z at right angles to both.", "tests": "Our tests, as shares of a Hall tensor's largest component (or of 0.5e-10 m³/C, if that is more), for assumed scattering: in the main method, finer meshes and sheets moved about 4,000 metals' tensors at 0 K by a median 0.3%, about one in 100 by over 10%, and the worst by 56%. Our own sum over the triangles stands in for the orbits where the usual sheets failed, where ρλ differs over tenfold between directions, or where the tensors at 0 and 295 K lie very far apart. In PBEsol, VASP with BoltzTraP2 repeated 131 cells of up to 8 atoms within a median 2.5% for equal paths and 5% for equal times, though a tenth were over about 20% off, and the worst 73%. The finer settings moved the mean transverse magnetoresistance at 100 T nm by a median 0.3% of itself and up to 20%, where it's over 0.001%. HSE06's k-mesh is twice as coarse as the others', and neither it nor the phonons' meshes were tested.", "lab_check": "Our Hall coefficients missed their lab check, which was fixed beforehand for equal paths. In 15 nonmagnetic compounds at room temperature, two of them silicides and none an aluminide, the main method's differed from the measured ones by a median 59%, with one sign wrong, and 5 of 14 elements' signs were wrong too. For equal times the compounds' differed by 57%, with no sign wrong. With the phonons' own scattering they differed by 39%, with no sign wrong, in the 14 that gave a value. Most of the measurements are of films or were read off figures, and three doubtful ones were left out. Other studies of three of our worst misses, which we looked for only afterwards, differ from those used by up to tenfold and lie nearer to ours, so these figures may overstate our errors up to twofold.", "doubts": ["Dispersion may matter to its structure, and was left out, so any weakly bound layers or chains may lie too far apart.", "Some of these results are doubtful; see the notes after them."], "with_the_phonons'_scattering": "Its phonons weren't calculated, so its stability is unchecked too.", "Hall_coefficient_at_295_K_for_assumed_scattering_1e-10_m3_C": {"r²SCAN": {"equal_mean_free_paths": {"field along a": 89.5, "field along b": 537.0, "field along c": -798.0, "mean": -57.3}, "equal_relaxation_times": {"field along a": 84.4, "field along b": 507.0, "field along c": -363.0, "mean": 76.0}}, "PBEsol": {"equal_mean_free_paths": {"field along a": 78.3, "field along b": 67.7, "field along c": -161.0, "mean": -5.05}, "equal_relaxation_times": {"field along a": 31.3, "field along b": 142.0, "field along c": -90.1, "mean": 27.7}}}, "no_result": {"LAK": "It has a gap, or at least no Fermi surface that could be resolved at 0 K.", "HSE06": "It has a gap, or at least no Fermi surface that could be resolved at 0 K.", "r²SCAN with spin–orbit coupling": "It has a gap, or at least no Fermi surface that could be resolved at 0 K."}, "its_mean_for_equal_paths": {"sign": "All 2 methods with a value have it negative, though they share that assumption.", "range_across_methods_1e-10_m3_C": 52.2, "as_percent_of_their_mean_size": 170.0, "equal_times_give_the_opposite_sign_in": ["r²SCAN", "PBEsol"]}, "by_band_in_r²SCAN_for_equal_paths": {"about": "The bands near the Fermi level, upwards in energy, but for those with next to no part. Two that a screw axis sticks together on a face of the zone count as one.", "bands": [{"percent_of_the_conductivity": 53.8, "part_of_the_mean_Hall_coefficient_1e-10_m3_C": 239.0}, {"percent_of_the_conductivity": 46.2, "part_of_the_mean_Hall_coefficient_1e-10_m3_C": -296.0}, {"percent_of_the_conductivity": 0.0, "part_of_the_mean_Hall_coefficient_1e-10_m3_C": -0.077}]}, "magnetoresistance": {"about": "The rise of the resistivity in a field, in % and to no finer than 0.001, for equal paths. It depends only on the field times the path. A mean is over fields and currents along x, y and z. These values have no lab check.", "transverse_mean": {"r²SCAN": {"100 T nm": 2.7, "1000 T nm": 70.0}, "PBEsol": {"100 T nm": 6.2, "1000 T nm": 97.0}}, "longitudinal_mean": {"r²SCAN": {"100 T nm": 0.88, "1000 T nm": 9.5}, "PBEsol": {"100 T nm": 3.9, "1000 T nm": 23.0}}, "in_r²SCAN_at_100_T_nm": {"field along x": {"current along x": 0.002, "current along y": 0.14, "current along z": 0.12}, "field along y": {"current along x": 2.8, "current along y": 2.1, "current along z": 5.6}, "field along z": {"current along x": 1.2, "current along y": 6.0, "current along z": 0.55}}}, "Fermi_surface": {"r²SCAN": {"rho_lambda_1e-16_ohm_m2": {"along a": 145.0, "along b": 3080.0, "along c": 826.0, "mean": 356.0}, "mean_speed_1e5_m_s": 1.79, "ballistic_conductance_1e15_S_m2": {"(001)": 0.0111, "(100)": 0.0372, "(010)": 0.00489, "(110)": 0.036, "(101)": 0.0364, "(011)": 0.00916, "(111)": 0.0352}}, "PBEsol": {"rho_lambda_1e-16_ohm_m2": {"along a": 60.5, "along b": 1410.0, "along c": 323.0, "mean": 148.0}, "mean_speed_1e5_m_s": 2.16, "ballistic_conductance_1e15_S_m2": {"(001)": 0.0297, "(100)": 0.0893, "(010)": 0.011, "(110)": 0.0864, "(101)": 0.0875, "(011)": 0.0221, "(111)": 0.0847}}}, "at_0_K": {"Hall_coefficient_1e-10_m3_C": {"r²SCAN": {"equal_mean_free_paths": {"field along a": -38100.0, "field along b": 62500.0, "field along c": -285000.0, "mean": -86900.0}, "equal_relaxation_times": {"field along a": 88300.0, "field along b": 230000.0, "field along c": -75200.0, "mean": 81100.0}}, "PBEsol": {"equal_mean_free_paths": {"field along a": 48.9, "field along b": 196.0, "field along c": -209.0, "mean": 11.9}, "equal_relaxation_times": {"field along a": 12.1, "field along b": 290.0, "field along c": -147.0, "mean": 51.8}}, "LAK": "It has a gap, or at least no Fermi surface that could be resolved at 0 K.", "HSE06": "It has a gap, or at least no Fermi surface that could be resolved at 0 K.", "r²SCAN with spin–orbit coupling": "It has a gap, or at least no Fermi surface that could be resolved at 0 K."}, "largest_change_of_a_component_with_finer_meshes_and_sheets_in_r²SCAN": {"equal_mean_free_paths": {"1e-10_m3_C": 3100.0, "percent_of_the_largest_component": 1.1}, "equal_relaxation_times": {"1e-10_m3_C": 1900.0, "percent_of_the_largest_component": 0.8}}}, "copper_calculated_likewise": {"Hall_coefficient_at_295_K_1e-10_m3_C": {"with_the_phonons'_scattering": {"r²SCAN": -0.399, "PBEsol": -0.389, "RPBE": -0.477}, "equal_mean_free_paths": {"r²SCAN": -0.357, "PBEsol": -0.358, "LAK": -0.35, "HSE06": -0.375}, "equal_relaxation_times": {"r²SCAN": -0.452, "PBEsol": -0.453, "LAK": -0.444, "HSE06": -0.472}}, "transverse_magnetoresistance_at_100_T_nm_percent": {"r²SCAN": 0.027, "PBEsol": 0.027, "LAK": 0.027, "HSE06": 0.028}}, "structure_in_r²SCAN": {"conventional_cell": {"lengths_A": [3.4298, 12.7613, 15.1656], "angles_deg": [90.0, 90.0, 90.0]}, "primitive_vectors_A": [[1.7149, -6.3806, 0.0], [1.7149, 6.3806, 0.0], [0.0, 0.0, 15.1656]], "fractional_sites": [["Ni", 0.7998, 0.2002, 0.25], ["Ni", 0.2002, 0.7998, 0.75], ["Ta", 0.7223, 0.2777, 0.6091], ["Ta", 0.2777, 0.7223, 0.1091], ["Ta", 0.7223, 0.2777, 0.8909], ["Ta", 0.2777, 0.7223, 0.3909], ["S", 0.186, 0.814, 0.25], ["S", 0.814, 0.186, 0.75], ["S", 0.9081, 0.0919, 0.1362], ["S", 0.0919, 0.9081, 0.6362], ["S", 0.9081, 0.0919, 0.3638], ["S", 0.0919, 0.9081, 0.8638], ["S", 0.654, 0.346, 0.0499], ["S", 0.346, 0.654, 0.5499], ["S", 0.654, 0.346, 0.4501], ["S", 0.346, 0.654, 0.9501]]}, "notes_on_the_results": {"doubts": ["In r²SCAN its Fermi surface is small, so a slight shift of its bands or slight doping could change these values greatly.", "It has a gap, or nearly one, in LAK, HSE06 and r²SCAN with spin–orbit coupling, so it may be no metal. A hybrid's coarse mesh can open a false gap.", "The mean Hall coefficient's sign depends on the scattering: r²SCAN's for equal paths is the opposite of that for equal times, and so may be wrong.", "In r²SCAN its bands' parts of the mean Hall coefficient for equal paths nearly cancel, so unequal scattering could change even its sign.", "In r²SCAN its ρλ differs 21-fold between directions, so a polycrystal's Hall coefficient can lie far from this mean.", "In r²SCAN and PBEsol it conducts so poorly in some direction that the Hall components with the current or the Hall voltage along it, and so their mean, may be numerically unsure."]}, "run_times": ["r²SCAN relaxation of the crystal, with a search for lower electronic states, in our DFT code (16 atoms): 875 s on 32 vCPUs (AMD EPYC 9755).", "r²SCAN Fermi sheets at 0 K, with their orbits in a magnetic field, in our DFT code, 2 runs (16 atoms): 149 to 156 s each on 16 vCPUs (AMD EPYC, Intel Xeon).", "r²SCAN Fermi sheets at 295 K, with their orbits in a magnetic field, in our DFT code (16 atoms): 233 s on 16 vCPUs (Intel Xeon).", "PBEsol Fermi sheets at 295 K, with their orbits in a magnetic field, in our DFT code (16 atoms): 233 s on 16 vCPUs (Intel Xeon).", "PBEsol Fermi sheets at 0 K, with their orbits in a magnetic field, in our DFT code (16 atoms): 83 s on 16 vCPUs (AMD EPYC).", "LAK Fermi sheets at 295 K, with their orbits in a magnetic field, in our DFT code (16 atoms): 242 s on 16 vCPUs (Intel Xeon).", "LAK Fermi sheets at 0 K, with their orbits in a magnetic field, in our DFT code (16 atoms): 219 s on 16 vCPUs (Intel Xeon).", "HSE06 Fermi sheets at 295 K, with their orbits in a magnetic field, in our DFT code (16 atoms): 942 s on 16 vCPUs (Intel Xeon).", "HSE06 Fermi sheets at 0 K, with their orbits in a magnetic field, in our DFT code (16 atoms): 653 s on 16 vCPUs (Intel Xeon).", "r²SCAN with spin–orbit coupling Fermi sheets at 295 K, with their orbits in a magnetic field, in our DFT code (16 atoms): 460 s on 16 vCPUs (AMD EPYC).", "r²SCAN with spin–orbit coupling Fermi sheets at 0 K, with their orbits in a magnetic field, in our DFT code (16 atoms): 523 s on 16 vCPUs (AMD EPYC 9755).", "r²SCAN Fermi sheets at 295 K, for the sum over their triangles, in our DFT code (16 atoms): 227 s on 16 vCPUs (Intel Xeon).", "PBEsol Fermi sheets at 295 K, for the sum over their triangles, in our DFT code (16 atoms): 399 s on 16 vCPUs (Intel Xeon).", "r²SCAN Fermi sheets at 0 K, for the sum over their triangles, in our DFT code (16 atoms): 141 s on 16 vCPUs (AMD EPYC)."]}